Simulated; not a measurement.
{"formula": "Cs3BiPu2Te6", "space_group": "C2/m", "property": "altermagnetism and spin splitting", "method": {"name": "r²SCAN+rVV10", "program": "dft", "known_error": "Its classing of a given order agreed with a second analysis for all 137 antiferromagnets in our tests, so it is as sure as the calculated order and structure."}, "notes": ["These values belong to the calculated collinear order, which may well not be the real one, and another order would have others.", "The values leave out spin–orbit coupling.", "The remaining notes are on the crystal's structure and ground state.", "A partly filled 5f shell has several states in r²SCAN, and a calculation can end in one that is up to 0.1 eV per atom above the lowest, with another gap and another ranking of the magnetic orders.", "The moments on plutonium are the spins alone, without the orbital moment, which opposes the spin and is usually as large or larger. The real moments on plutonium, and their order, may be quite different, or they may vanish. With five 5f electrons plutonium's real moment is about 1 μB at most, and with six it is zero, so a larger spin here doesn't mean a larger real moment.", "With moments on an open 5f shell, the gap in r²SCAN+rVV10 was typically one to two thirds of HSE06's in our tests, both without spin–orbit coupling, which may narrow them.", "With spin–orbit coupling a gap in r²SCAN+rVV10 is usually too narrow, so it needn't be nearer the real one than the gap without.", "r²SCAN+rVV10 can choose the wrong magnetic order, or give one to a crystal that really has none."], "caution": "The crystal's structure or ground state is in some doubt; see the notes after the results.", "values": {"is_altermagnet": false, "largest_spin_moment_within_a_sphere_μB": 4.97}, "structure": {"cell": {"a": 8.052, "b": 13.821, "c": 9.199, "beta": 106.87}, "sites": [["Cs", "2a", 0, 0, 0], ["Cs", "4g", 0, 0.3338, 0], ["Bi", "2d", 0, 0.5, 0.5], ["Pu", "4h", 0, 0.1669, 0.5], ["Te", "4i", 0.2319, 0, 0.6926], ["Te", "8j", 0.2308, 0.333, 0.6937]], "relaxed_in": "r²SCAN+rVV10", "starting_structure": "a calculated one from the Alexandria database"}, "ground_state": {"method": "r²SCAN+rVV10", "program": "dft", "energy_above_hull_meV_per_atom": 4, "magnetic_order": "antiferromagnetic"}, "notes_on_the_results": {"notes": ["In the calculated order, spins are opposed in all of the Pu–Pu pairs at 4.61 Å and in half at 4.64 Å. The real crystal's pattern can be another.", "It isn't an altermagnet, since a translation takes one spin's atoms to the other's, which makes the two spins' bands the same at every k-point. None of the orders that were searched is one.", "The remaining notes are on the crystal's structure and ground state.", "In its magnetic order, a distortion strains the crystal by up to 0.3%, which is averaged out in the structure that is given.", "The ground state's band edges weren't searched for again with spin–orbit coupling, so its gap with that may be too wide."]}}